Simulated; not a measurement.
{"formula": "Ca3Ga2Si", "space_group": "Pnma", "property": "orbital make-up of the electronic states", "method": {"name": "r²SCAN, with Löwdin's projections of the states", "program": "our DFT code", "known_error": "In our tests on 61 crystals, our DFT code and VASP agreed within 0.05 eV on a centre and 1 point on a share nine times in ten, but another choice of orbitals often changes a share by 10 to 60% of itself, and typically moves a centre by 0.1 eV, or by 0.3 for an early metal's d and 0.7 for a metal's p."}, "notes": ["Our DFT code projects the states on free atoms' orbitals, made orthogonal by Löwdin's method, and our own script averages over energy, so counts and shares are approximate.", "A shell's centre is the mean energy of the middle 80% of its filled states, over all its element's atoms, and its marks are the means around their 10% and 90% points. Its count includes its share of the bonds, so a formally empty shell has one too.", "Energies are from the Fermi level, and states are counted down to −17 eV. A shell may have gaps between its marks, so its centre is a mean and needn't be a level. Weight in a distant band can pull a mark far out, and the centre too.", "Densities of states are of both spins, and are converged to about 5%, except beside narrow peaks and in dips. Those at the Fermi level are averaged over about 0.1 eV, so beside a steep edge they take in its tail.", "The rest of the states lies in shells that aren't named, such as most elements' outer s, or in no orbital, as between the atoms. Most metals' empty p shells aren't projected on, so their neighbours' counts and shares take in part of that weight.", "The empty d shell of Ca is projected on for the shares, and not for the counts.", "The d shell of Ca is wide enough to take in part of the neighbours' states, so its weight at the Fermi level can be too high."], "values": {"filled_shells": {"Ga 4s": {"electrons_per_atom": 1.5, "centre_eV": -5.89, "lower_mark_eV": -8.8, "upper_mark_eV": -2.3}, "Ga 4p": {"electrons_per_atom": 3.0, "centre_eV": -1.7, "lower_mark_eV": -5.1, "upper_mark_eV": -0.3}, "Si 3p": {"electrons_per_atom": 3.4, "centre_eV": -2.92, "lower_mark_eV": -6.6, "upper_mark_eV": -1.0}}, "states_at_the_fermi_level_per_eV_per_atom": 0.61, "mean_states_per_eV_per_atom_in_ranges_from_the_fermi_level": {"−1.5 to 0 eV": 0.51, "−0.3 to 0 eV": 0.58, "0 to 0.3 eV": 0.51, "0 to 1.5 eV": 0.54}, "shares_at_the_fermi_level_percent": {"Ca 3d": 45, "Ga 4p": 34, "Si 3p": 10, "Ga 4s": 2, "the rest": 10}, "states_at_the_fermi_level_per_eV_per_atom_of_its_element": {"Ca 3d": 0.54, "Ga 4s": 0.032, "Ga 4p": 0.62, "Si 3p": 0.35}}, "structure": {"cell": {"a": 12.159, "b": 4.068, "c": 12.542}, "sites": [["Ca", "4c", 0.063, 0.25, 0.121], ["Ca", "4c", 0.2047, 0.25, 0.7934], ["Ca", "4c", 0.3839, 0.25, 0.0526], ["Ga", "4c", 0.3029, 0.25, 0.4871], ["Ga", "4c", 0.4716, 0.25, 0.8113], ["Si", "4c", 0.1306, 0.25, 0.3674]], "relaxed_in": "r²SCAN", "starting_structure": "a calculated one from the Alexandria database"}, "ground_state": {"method": "r²SCAN", "program": "our DFT code", "energy_above_hull_meV_per_atom": 82, "magnetic_order": "none"}, "notes_on_the_results": {"notes": ["Within 1.5 eV of the Fermi level the density of states, per eV and atom and averaged over about 0.1 eV, is highest (0.72) at +1.25 eV. Within 1.5 eV of the Fermi level it is lowest (0.35) at −0.35 eV."]}, "run_times": {"this_property": ["Our DFT code, r²SCAN single point with density of states, 2 runs (24 atoms, 81 k-points, 576-point k-mesh for the density of states): 1.8 to 2.6 min each on 16 vCPUs (Intel Xeon).", "Of these, the runs added for the analysis of the shells (methods run: r²SCAN) used 29 vCPU-minutes.", "Of these, the runs added for the analysis of the Fermi level (methods run: r²SCAN) used 41 vCPU-minutes.", "A calculation may also rest on runs that weren't added for it."]}}